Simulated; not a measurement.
{"formula": "K3Co2F7", "space_group": "C2", "property": "band gap and magnetic moments under pressure", "method": {"name": "r²SCAN+U (U = 2.3 eV on Co), from cells of slightly less and more volume with the shape and atoms relaxed, at 0 K", "program": "dft", "known_error": "In our tests of r²SCAN on nine mostly stiff crystals without moments, the gap's dE/d ln V was on average 1.0 eV from the measured one and its dE/dP 7 meV per GPa, though a soft crystal's error per GPa can be many times that, and those tests say nothing of a magnet's slopes."}, "notes": ["The remaining notes are on the crystal's structure and ground state.", "In our tests on five chlorides and bromides, the gap in r²SCAN with a U was up to 1.5 eV too narrow. We have tested no fluoride, whose gap may be several eV too narrow.", "r²SCAN+U can choose the wrong magnetic order, or give one to a crystal that really has none.", "With a U, an order of the d orbitals can distort a crystal far more than it really does."], "caution": "Some of these results are doubtful; see the notes after them.", "values": {"gap_slope_with_pressure_meV_per_GPa": -13.8, "gap_slope_with_log_volume_eV": 0.86, "least_direct_gap_slope_with_log_volume_eV": 0.84, "log_moment_slope_with_log_volume": 0.05, "hydrostatic_bulk_modulus_GPa": 62.3}, "structure": {"cell": {"a": 21.519, "b": 4.065, "c": 4.065, "beta": 100.87}, "sites": [["K", "2a", 0, 0, 0], ["K", "4c", 0.1844, 0.0068, 0.1819], ["Co", "4c", 0.0967, 0.5039, 0.5972], ["F", "2b", 0, 0.5075, 0.5], ["F", "4c", 0.0951, 0.0037, 0.5958], ["F", "4c", 0.0951, 0.5034, 0.096], ["F", "4c", 0.1923, 0.5004, 0.6957]], "relaxed_in": "r²SCAN+U (U = 2.3 eV on Co)", "starting_structure": "a calculated one from the Materials Project"}, "ground_state": {"method": "r²SCAN+U", "program": "dft", "energy_above_hull_meV_per_atom": 0, "band_gap_eV": 3.91, "magnetic_order": "antiferromagnetic"}, "notes_on_the_results": {"notes": ["With 2% less and more volume (steps of 0.02 in ln V), and the shape and atoms relaxed, in the same magnetic order, the pressure changes by +1.32 and −1.18 GPa, which is a bulk modulus of 62.3 GPa. Each 1% of volume changes a by 0.36%, b by 0.32% and c by 0.32%, and the angles too.", "The r²SCAN+U gap changes by −18 meV when squeezed and by +16 meV when stretched, so dE/d ln V is 0.86 eV and dE/dP is −13.8 meV per GPa.", "The least direct gap changes by −18 meV when squeezed and by +16 meV when stretched, so its dE/d ln V is 0.84 eV and its dE/dP is −13.5 meV per GPa.", "The integral of the spin density's size, which is 0.49 μB per atom, changes by −0.10% when squeezed and by +0.09% when stretched, so d ln m/d ln V is 0.05.", "A slope of under 1 eV in the volume is within the method's error, so even its sign is unsure.", "The remaining notes are on the crystal's structure and ground state.", "The crystal's structure is within 0.1 Å of space group I4/mmm.", "The crystal's relaxation began in space group I4/mmm with 12 atoms in the primitive cell, and didn't keep that symmetry."]}, "run_times": {"this_property": ["r²SCAN+U relaxation in a fixed cell, 9 runs (24 atoms, 120 k-points, spin-polarised): from 56 s (2 steps) to 2.6 min (5 steps) on 16 vCPUs (AMD EPYC), summing to 17 min.", "r²SCAN+U single point with band energies, 3 runs (24 atoms, 120 k-points, bands at 61 k-points, spin-polarised): 63 to 75 s each on 16 vCPUs (AMD EPYC), summing to 3.4 min.", "Together these used 5.4 vCPU-hours."]}}